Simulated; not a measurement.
{"film": "organosilicate glass (SiCOH) with one methyl group to three Si", "guest": "Cr", "method": "Plane-wave PAW DFT in our DFT code, at Γ, in fixed periodic cells with one added atom of the guest. Many starts were proposed by a learned potential, and r²SCAN found every structure here, with a cutoff of 330 eV, coarse grids and a held total spin. Energies are single points at those structures, with a free spin and the program's search for lower electronic states, in r²SCAN, r²SCAN+rVV10 and PBEsol at 570 eV, and in HSE06 and DD-PBE0 at 510 eV. (The cutoffs are smooth, and the program's warnings quote their upper ends, 10% higher.) Another method may prefer another site, spin or path than r²SCAN's. DD-PBE0 is PBE0 with 1/ε∞ of exact exchange, here 0.48. A full shell with a wide gap was tested for a magnetic state only in r²SCAN. There is no spin–orbit coupling, and no thermal or zero-point term. A cell's highest filled and lowest empty Kohn–Sham levels are given where they lie at the guest, shifted for its images, which can put them outside the gap.", "cells": "The film is modelled by 5 periodic cells, with no surface, which were chosen from 12 for a low energy and a wide gap. Each was built from chosen groups, with no dangling bond, by Wooten, Winer and Weaire's bond switching on our own rough springs, at a chosen 1.72 g/cm³, so its chemistry is assumed, and a deposited film has more defects. The learned potential PET-MAD-S 1.6 then relaxed each, with or without a brief anneal, and kept whichever of 60 or more local disturbances lowered it, and r²SCAN+rVV10 relaxed it to zero stress. This record uses 3 of them.", "check_against_measurements": "We found no measured energy of solution or charge level to check these against. Ten ions' bonds in silica, two silicate glasses and As₂Se₃ were a mean of 3.7% from those in X-ray absorption, and mostly too long, which missed our mark of 3%. The measured ions have compensating charges nearby, which these lack, and six are in a glass of another composition.", "known_errors": "Cells scatter by a median 0.14 eV, and in 10 trials another seed's first search moved the stablest energy by a mean of 0.15 eV (each about 6% of a typical one), and at worst by 0.65 eV. In cells four times as large, 9 energies at charge +1 moved by a mean of 0.02 eV (about 1%), 16 at +2 by 0.10 eV (2%), and 10 at higher charges by 0.25 eV (5%), and at worst by 0.53 eV. About a tenth of charged sites have a potential that is centred away from the guest, and can be further off. VASP's r²SCAN, at the same structures, differed from 21 energies of solution by a mean of 0.04 eV (1.5%). A search twice as hard found a site over 0.1 eV lower for 16 of 81 charges, and ended that much higher for 3. Real films have rarer and deeper sites, and other defects, than a few small cells do, and their density may differ.", "film_alone": {"atoms_in_a_cell": {"Si": 30, "C": 10, "O": 55, "H": 30}, "density_g_per_cm3": 1.79, "r²SCAN_permittivity_at_Γ_as_a_median_of_three_cells": {"static": 3.27, "optical": 2.07}, "gap_at_Γ_eV": {"r²SCAN": 6.36, "r²SCAN+rVV10": 6.22, "PBEsol": 5.68, "HSE06": 7.25, "DD-PBE0": 10.12}}, "definitions": "An energy of solution is that of moving one atom from its own crystal (antiferromagnetic bcc Cr, relaxed in each semilocal method on a dense mesh), or from the vacuum, to the lowest site found in a cell. Any electrons go to or from the middle of that method's gap. A real contact sets another Fermi level, and each eV higher adds the charge × 1 eV, so a negative energy needn't mean that the metal dissolves. A charge is the whole cell's, and needn't be the guest's oxidation state. Its images are corrected by Kumagai and Oba's scheme. Charges from 0 to +2 were tried. A learned potential relaxed over 100 starts in a cell, in its voids and its bonds, and at each charge r²SCAN relaxed the lowest few and some others. The guest replaces no atom, so a slow reaction with the film could end lower. A charge has values only if r²SCAN leaves no loose electron, hole or spin in the film in at least half of the cells, though the film's own bonds may take up or give a pair of electrons. A level under 0 or over the gap lies in a band. Two of the film's atoms count as bonded up to 0.33 Å over their covalent radii's sum, unless both are Si, Ge, B or P and they share two or more N, O or C neighbours. A bond is listed as broken or made only if their distance also changes by over 0.5 Å, and a metal's contacts with metals, Si or Ge aren't listed.", "stablest_charge_at_mid-gap": {"r²SCAN": "+1", "r²SCAN+rVV10": "+1", "PBEsol": "+1", "HSE06": "+1", "DD-PBE0": "+1"}, "its_mean_energy_of_solution_eV": {"from_its_crystal": {"r²SCAN": 1.94, "r²SCAN+rVV10": 1.88, "PBEsol": 3.06}, "from_the_free_atom": {"r²SCAN": -1.55, "r²SCAN+rVV10": -1.87, "PBEsol": -1.68, "HSE06": -1.61, "DD-PBE0": -1.99}}, "references'_moments_μB": {"the_free_atom": 6.0, "an_atom_of_its_crystal": {"r²SCAN": 2.4, "r²SCAN+rVV10": 2.4, "PBEsol": 0.0}}, "mean_charge_levels_over_the_valence_edge_eV": {"r²SCAN": {"+2/+1": 1.95, "+1/0": 4.13}, "r²SCAN+rVV10": {"+2/+1": 1.97, "+1/0": 4.12}, "PBEsol": {"+2/+1": 1.82, "+1/0": 3.58}, "HSE06": {"+2/+1": 2.71, "+1/0": 5.04}, "DD-PBE0": {"+2/+1": 4.59, "+1/0": 7.01}}, "methods_agree_on": {"the_stablest_charge": true, "the_sign_from_its_crystal": true, "the_sign_from_the_free_atom": true}, "by_charge": {"0": {"mean_from_its_crystal_eV": {"r²SCAN": 2.9, "r²SCAN+rVV10": 2.89, "PBEsol": 3.8}, "mean_from_the_free_atom_eV": {"r²SCAN": -0.59, "r²SCAN+rVV10": -0.86, "PBEsol": -0.95, "HSE06": -0.2, "DD-PBE0": -0.04}, "r²SCAN_lowest_sites": {"cell 1": {"from_its_crystal_eV": 3.0, "film's_bonds_changed": {"broken": {"C–H": 1}}, "neighbours_Å": "H 1.63, C 2.08, O 2.34", "guest's_Bader_charge_e": 1.07, "cell's_moment_μB": 4.0, "guest's_Hirshfeld_moment_μB": 3.9, "highest_filled_level": {"over_the_film's_valence_edge_eV": 3.31, "share_on_the_guest": 0.86}, "lowest_empty_level": {"over_the_film's_valence_edge_eV": 5.75, "share_on_the_guest": 0.55}, "atoms_within_3.6_Å_of_the_guest_xyz": "H -0.21 -1.59 -0.31; C -1.56 0.22 1.35; O 1.58 0.30 -1.70; H -2.46 0.25 0.72; H -1.45 1.20 1.83; H -2.06 -0.41 -2.09; O 0.59 2.78 -1.27; O 2.46 -1.32 1.50; Si 1.89 1.94 -1.88; Si -1.74 -1.03 2.65; Si 2.27 -0.98 -2.53; O 1.36 -2.29 -2.32"}, "cell 2": {"from_its_crystal_eV": 2.89, "film's_bonds_changed": {"broken": {"C–H": 1}}, "neighbours_Å": "H 1.65, C 2.11, O 2.23, O 2.24", "guest's_Bader_charge_e": 1.1, "cell's_moment_μB": 4.0, "guest's_Hirshfeld_moment_μB": 3.83, "highest_filled_level": {"over_the_film's_valence_edge_eV": 3.35, "share_on_the_guest": 0.84}, "lowest_empty_level": {"over_the_film's_valence_edge_eV": 6.14, "share_on_the_guest": 0.38}, "atoms_within_3.6_Å_of_the_guest_xyz": "H -0.52 1.57 -0.01; C 1.52 0.10 1.47; O 1.13 -1.91 -0.23; O -1.94 -0.73 -0.85; H 1.13 0.45 2.43; H 2.36 0.74 1.17; Si 1.84 -1.64 1.28; H 2.05 1.17 -1.95; Si -3.02 0.50 -1.17; Si -2.16 -2.37 -0.97; Si 0.78 -3.22 -1.14; O -0.82 -3.15 -1.33; O -3.20 1.52 0.04"}, "cell 3": {"from_its_crystal_eV": 2.79, "film's_bonds_changed": {"broken": {"Si–O": 1}}, "neighbours_Å": "O 1.84, O 2.12, Si 2.49", "guest's_Bader_charge_e": 1.11, "cell's_moment_μB": 4.0, "guest's_Hirshfeld_moment_μB": 3.74, "highest_filled_level": {"over_the_film's_valence_edge_eV": 2.86, "share_on_the_guest": 0.79}, "lowest_empty_level": {"over_the_film's_valence_edge_eV": 5.59, "share_on_the_guest": 0.57}, "atoms_within_3.6_Å_of_the_guest_xyz": "O 1.09 0.34 1.45; O -1.14 -0.78 -1.61; Si -1.53 1.96 0.09; H 1.17 -0.07 -2.39; O 0.35 -2.60 -0.61; H 2.48 0.49 -1.30; Si 0.51 0.57 2.90; Si -2.62 0.02 -1.57; Si -0.76 -2.37 -1.78; O -2.28 1.59 -1.38; C 2.07 0.55 -2.31; O 0.10 -2.56 1.98; O -2.40 -1.74 1.78; O -0.64 -0.53 3.38; O -3.45 -0.55 -0.32; O -0.86 3.45 -0.07; Si -1.16 -1.95 2.80"}}}, "+1": {"mean_from_its_crystal_eV": {"r²SCAN": 1.94, "r²SCAN+rVV10": 1.88, "PBEsol": 3.06}, "mean_from_the_free_atom_eV": {"r²SCAN": -1.55, "r²SCAN+rVV10": -1.87, "PBEsol": -1.68, "HSE06": -1.61, "DD-PBE0": -1.99}, "r²SCAN_lowest_sites": {"cell 1": {"from_its_crystal_eV": 2.04, "charge_correction_in_that_eV": 0.49, "film's_bonds_changed": "none", "neighbours_Å": "O 2.13, O 2.15", "guest's_Bader_charge_e": 0.89, "cell's_moment_μB": 5.0, "guest's_Hirshfeld_moment_μB": 4.64, "highest_filled_level": {"over_the_film's_valence_edge_eV": 1.84, "share_on_the_guest": 0.84}, "lowest_empty_level": {"over_the_film's_valence_edge_eV": 4.72, "share_on_the_guest": 0.44}, "atoms_within_3.6_Å_of_the_guest_xyz": "O -0.97 0.36 -1.87; O 1.26 -0.31 1.71; O 2.58 -1.12 -0.36; O -1.49 2.52 -0.52; Si 2.78 -0.35 1.04; H -1.53 -0.34 2.67; Si -0.12 -0.42 -3.11; Si -1.57 1.94 -2.00; O 1.36 0.22 -2.92; Si 0.76 0.35 3.18; O 3.14 1.18 0.76; O 0.03 -2.03 -2.88"}, "cell 2": {"from_its_crystal_eV": 1.85, "charge_correction_in_that_eV": 0.47, "film's_bonds_changed": "none", "neighbours_Å": "O 2.11, O 2.15, O 2.50", "guest's_Bader_charge_e": 0.91, "cell's_moment_μB": 5.0, "guest's_Hirshfeld_moment_μB": 4.59, "highest_filled_level": {"over_the_film's_valence_edge_eV": 2.5, "share_on_the_guest": 0.84}, "atoms_within_3.6_Å_of_the_guest_xyz": "O 1.92 -0.10 -0.87; O -1.98 -0.25 0.79; O -0.25 0.04 2.49; O 1.33 2.37 -0.58; O -2.21 -1.38 -1.54; Si -1.88 0.15 2.41; Si 2.57 1.43 -1.00; Si -2.78 -1.43 -0.03; Si 2.31 -1.63 -1.44; O 1.02 -2.25 -2.16"}, "cell 3": {"from_its_crystal_eV": 1.94, "charge_correction_in_that_eV": 0.48, "film's_bonds_changed": "none", "neighbours_Å": "O 2.09, O 2.10", "guest's_Bader_charge_e": 0.91, "cell's_moment_μB": 5.0, "guest's_Hirshfeld_moment_μB": 4.63, "highest_filled_level": {"over_the_film's_valence_edge_eV": 1.88, "share_on_the_guest": 0.84}, "atoms_within_3.6_Å_of_the_guest_xyz": "O 0.01 -1.45 1.51; O 0.25 1.38 -1.57; H -0.98 0.70 2.42; Si 1.74 1.16 -2.25; O 1.71 0.19 2.55; O -2.41 -1.88 0.54; Si 1.23 -1.33 2.65; Si -1.29 -2.52 1.52; Si -1.04 2.40 -1.88; O -2.37 1.54 -1.56; O 2.83 1.18 -1.05; O 1.69 -0.28 -2.96"}}}, "+2": {"mean_from_its_crystal_eV": {"r²SCAN": 3.17, "r²SCAN+rVV10": 3.02, "PBEsol": 4.09}, "mean_from_the_free_atom_eV": {"r²SCAN": -0.32, "r²SCAN+rVV10": -0.73, "PBEsol": -0.66, "HSE06": -0.7, "DD-PBE0": -1.51}, "r²SCAN_lowest_sites": {"cell 1": {"from_its_crystal_eV": 3.35, "charge_correction_in_that_eV": 1.89, "film's_bonds_changed": "none", "neighbours_Å": "O 1.97, O 1.97, O 2.01, O 2.03", "guest's_Bader_charge_e": 1.47, "cell's_moment_μB": 4.0, "guest's_Hirshfeld_moment_μB": 3.69, "highest_filled_level": {"over_the_film's_valence_edge_eV": -1.09, "share_on_the_guest": 0.82}, "lowest_empty_level": {"over_the_film's_valence_edge_eV": 1.86, "share_on_the_guest": 0.74}, "atoms_within_3.6_Å_of_the_guest_xyz": "O -1.45 0.94 -0.94; O 1.60 -0.86 0.77; O 1.29 1.49 0.41; O -0.75 -1.36 -1.30; Si -1.53 -0.18 -2.18; Si 2.52 0.51 0.97; O 0.48 -3.09 0.13; Si 1.73 -2.52 0.96; Si -1.78 2.62 -0.88; Si 0.92 3.13 0.43; Si -0.58 -3.05 -1.11; O -0.30 3.27 -0.61; O -0.66 0.36 -3.39"}, "cell 2": {"from_its_crystal_eV": 2.93, "charge_correction_in_that_eV": 1.87, "film's_bonds_changed": "none", "neighbours_Å": "O 2.06, O 2.12, O 2.15, O 2.18, O 2.29", "guest's_Bader_charge_e": 1.51, "cell's_moment_μB": 4.0, "guest's_Hirshfeld_moment_μB": 3.7, "highest_filled_level": {"over_the_film's_valence_edge_eV": -0.3, "share_on_the_guest": 0.83}, "lowest_empty_level": {"over_the_film's_valence_edge_eV": 1.43, "share_on_the_guest": 0.79}, "atoms_within_3.6_Å_of_the_guest_xyz": "O -1.57 -1.08 0.79; O 1.59 0.44 -1.32; O -1.24 -0.68 -1.61; O 0.42 0.88 1.95; O 1.25 -1.85 -0.52; Si -2.52 -1.10 -0.62; Si 2.51 -0.98 -1.14; O -1.16 2.58 0.88; Si -1.09 -2.26 1.94; Si 0.07 2.53 1.91; Si 1.29 1.42 -2.67; O -0.26 -1.40 3.03; Si -0.87 -0.58 -3.25; Si 0.46 -0.01 3.39; O -0.04 0.81 -3.34; O -0.06 -3.26 1.20; Si 0.87 -3.40 -0.12"}, "cell 3": {"from_its_crystal_eV": 3.23, "charge_correction_in_that_eV": 1.86, "film's_bonds_changed": "none", "neighbours_Å": "O 2.02, O 2.02, O 2.04, O 2.07", "guest's_Bader_charge_e": 1.49, "cell's_moment_μB": 4.0, "guest's_Hirshfeld_moment_μB": 3.72, "highest_filled_level": {"over_the_film's_valence_edge_eV": -1.3, "share_on_the_guest": 0.88}, "lowest_empty_level": {"over_the_film's_valence_edge_eV": 1.61, "share_on_the_guest": 0.76}, "atoms_within_3.6_Å_of_the_guest_xyz": "O 1.39 -1.46 0.14; O 0.33 0.91 1.78; O -1.34 1.53 0.14; O 0.10 -0.88 -1.87; Si 0.78 -2.27 -1.19; Si -0.49 2.30 1.34; O -0.47 -3.14 -0.74; O -2.74 -1.72 -0.44; Si -2.74 1.72 -0.77; Si 1.48 0.54 2.95; O 2.58 -0.30 2.13; Si 2.85 -1.48 1.03; O 0.57 3.29 0.72; O -2.21 1.36 -2.23; Si -0.25 -0.60 -3.50"}}}}, "doubts": ["The cells are too small for a higher charge, which may be stabler."], "run_times": ["the guest's starting places, by geometry alone, 3 runs: 9 to 11 s each on 4 vCPUs (AMD EPYC 9755).", "relaxations with a learned potential, and not DFT, 18 runs (126 atoms): 7 to 25 s each on one shared H100.", "relaxations at each charge, in r²SCAN at the searches' cutoff, in our DFT code, 3 runs (126 atoms): 188 to 226 s each on one H100.", "single points in r²SCAN, then r²SCAN+rVV10, then PBEsol, with the search for lower states, in our DFT code, 12 runs (125 to 126 atoms): 50 to 318 s each on 8 vCPUs (AMD EPYC, AMD EPYC 9755, Intel Xeon).", "single points in HSE06, then DD-PBE0, with the search for lower states, in our DFT code, 3 runs (125 atoms): 14 to 23 s each on one H200.", "single points in HSE06, then DD-PBE0, with the search for lower states, in our DFT code, 9 runs (126 atoms): 29 to 50 s each on one H100.", "relaxations of the film with the guest taken out, in r²SCAN at the searches' cutoff, in our DFT code, 3 runs (125 atoms): 183 to 314 s each on 4 vCPUs (AMD EPYC 9755).", "the free atom in r²SCAN, in our DFT code (1 atoms): 26 s on 8 vCPUs (AMD EPYC).", "the free atom in r²SCAN+rVV10, in our DFT code (1 atoms): 35 s on 8 vCPUs (AMD EPYC).", "the free atom in PBEsol, in our DFT code (1 atoms): 19 s on 8 vCPUs (AMD EPYC).", "the free atom in HSE06, in our DFT code (1 atoms): 29 s on 8 vCPUs (AMD EPYC).", "the free atom in DD-PBE0, in our DFT code (1 atoms): 71 s on 8 vCPUs (AMD EPYC 9755).", "the guest's own crystal, relaxed in r²SCAN, in our DFT code (2 atoms): 11 s on 8 vCPUs (AMD EPYC).", "the guest's own crystal, relaxed in r²SCAN+rVV10, in our DFT code (2 atoms): 11 s on 8 vCPUs (AMD EPYC).", "the guest's own crystal, relaxed in PBEsol, in our DFT code (2 atoms): 16 s on 8 vCPUs (AMD EPYC)."]}